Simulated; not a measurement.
{"formula": "Hf2TaTe6", "space_group": "C2/m", "property": "Bader charges", "method": {"name": "r²SCAN+rVV10, with Bader's analysis of the density", "program": "our DFT code", "known_error": "In our tests on over 100 crystals, our DFT code's and VASP's mean charges of an element differed by 0.01 e in the median, and by about 0.3 e at most, in perchlorates, where our DFT code's match a calculation with all the electrons."}, "notes": ["Sites are numbered by element in the order of the structure's list, and are given only where an element's atoms differ by 0.05 e or more.", "A Bader charge is not an oxidation state: in a salt it's usually smaller, and in an alloy it also counts how the atoms share the space.", "Our own script averages the atoms' charges, and gives any maximum of the density on a bond between two like atoms of a non-metal or metalloid to those atoms.", "Electrons between the atoms, as in an electride, count as an atom's unless the density has a maximum there.", "The values leave out spin–orbit coupling."], "structure": {"cell": {"a": 17.841, "b": 3.862, "c": 8.313, "beta": 108.79}, "sites": [["Hf", "4i", 0.3346, 0, 0.6693], ["Ta", "2a", 0, 0, 0], ["Te", "4i", 0.1653, 0, 0.0761], ["Te", "4i", 0.1647, 0, 0.5855], ["Te", "4i", 0.4968, 0, 0.2446]], "relaxed_in": "r²SCAN+rVV10", "starting_structure": "a calculated one from the Alexandria database"}, "values": {"mean_charges_e": {"Hf": 1.76, "Ta": 1.4, "Te": -0.82}, "charges_of_unlike_sites_e": {"Te1": -0.82, "Te2": -0.9, "Te3": -0.74}, "mean_basin_volumes_Å3": {"Hf": 14.7, "Ta": 16.1, "Te": 37.6}}, "ground_state": {"method": "r²SCAN+rVV10", "program": "our DFT code", "energy_above_hull_meV_per_atom": 45, "magnetic_order": "none"}, "run_times": {"this_property": ["Our DFT code, r²SCAN+rVV10 single point with Bader charges (9 atoms, 405 k-points): 31 s on 16 vCPUs (AMD EPYC)."]}}